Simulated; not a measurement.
{"formula": "PtGe", "space_group": "Pnma", "property": "relaxed structure and ground state", "method": {"name": "PBE", "program": "VASP 6.6.1", "in_general": "The crystal is relaxed with density functional theory in VASP, a plane-wave PAW code, using PBE, a GGA functional, with spin. DFT starts from a learned potential's guess (PET-MAD or PET-OMat) where that lies near the starting structure, and from the starting structure too where the guess goes far. A few collinear magnetic orders are tried wherever a moment survives, and the relaxation keeps the starting symmetry unless such an order lowers it. All this is at 0 K, for perfectly ordered crystals, without zero-point energy, spin–orbit coupling, a Hubbard U or long-range dispersion forces. VASP gives the energies, forces and stresses, and our own optimiser moves the atoms and the cell, with the stress corrected for the finite cutoff."}, "values": {"volume_Å3_per_atom": 16.9, "density_g_per_cm3": 13.15, "formation_energy_eV_per_atom": -0.464, "band_gap_eV": 0.0, "magnetic_order": "none"}, "structure": {"cell": {"a": 5.82, "b": 3.758, "c": 6.182}, "sites": [["Pt", "4c", 0.0018, 0.25, 0.1926], ["Ge", "4c", 0.3134, 0.25, 0.9116]], "relaxed_in": "PBE", "starting_structure": "a measured one from the Crystallography Open Database", "before_relaxation": {"space_group": "Pnma", "cell": {"a": 5.719, "b": 3.697, "c": 6.084}, "sites": [["Pt", "4c", 0.0005, 0.25, 0.1908], ["Ge", "4c", 0.315, 0.25, 0.91]]}}, "measured": ["Measured at an unlisted temperature: a = 5.719 Å, b = 3.697 Å and c = 6.084 Å (Graeber et al., Acta Crystallographica B 29, 1991, 1973; COD 2107071). The relaxed volume is 5.1% larger. In the measured cell, the relaxed fractional coordinates put every atom within 0.02 Å of its measured place."], "notes_on_the_results": {"notes": ["Relaxed PtGe: space group Pnma, 8 atoms in the primitive cell, 16.90 Å³ per atom, 13.15 g/cm³", "Neighbours: Pt has 6 Ge at 2.51 to 2.70 Å and 4 Pt (2 at 3.00 and 2 at 3.03 Å). Ge has 6 Pt at 2.51 to 2.70 Å. The shortest Ge–Ge distance is 3.07 Å.", "Formation energy: −0.464 eV per atom, from fcc Pt (space group Fm-3m) and Ge (space group Fd-3m).", "Magnetism: no moments. No lower state came from starting with parallel spins.", "Band gap (PBE): none, so it is a metal. Its electrons could fill whole bands, but these overlap the next by at least 1.50 eV. The density of states at the Fermi level, averaged over about 0.1 eV, is 0.27 per eV per atom."]}, "run_times": {"this_calculation": ["VASP, PBE single point, 4 runs (8 atoms): from 31 s (200 k-points, light settings) to 1.9 min (54 k-points, spin-polarised, light settings) on 16 vCPUs (AMD EPYC), summing to 4.5 min.", "The learned potential PET-OMat, finite-difference Hessian to precondition DFT's relaxation, 2 runs (8 atoms): 8 to 10 s each on 4 vCPUs (AMD EPYC).", "VASP, PBE relaxation, 2 runs (8 atoms, 3 steps): 92 s (144 k-points) and 1.8 min (350 k-points) on 16 vCPUs.", "VASP, PBE single point with band energies (8 atoms, 320 k-points, bands at 176 k-points): 3.4 min on 16 vCPUs (AMD EPYC).", "Together these used 3.0 vCPU-hours."]}}